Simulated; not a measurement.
{"formula": "MnFeGe", "space_group": "P-3m1", "property": "electric field gradients and quadrupole couplings", "method": {"name": "r²SCAN", "program": "dft", "known_error": "In our tests on 74 crystals, none a known magnet or with a U, 83 quadrupole couplings lay typically 10% from the measured ones, but small ones can be far off, and in four salts with nearly degenerate d orbitals Fe's Mössbauer splittings were mostly 1.6 to 3 times too large."}, "notes": ["The gradients are for atoms at rest. Vzz is the tensor's principal value of largest size. A coupling is the size of eQVzz/h, for the isotope's tabulated quadrupole moment Q (Stone, IAEA, INDC(NDS)-0833, 2021). A site's number counts its element's sites in the structure's order.", "The gradients are those of the magnetic state, whose order, uneven filling of the orbitals or slight distortion can give a site a gradient or an asymmetry that the structure's symmetry forbids. Where it makes a site's atoms differ, the largest is given. An NQR line leaves out the hyperfine field of that order, which would split it.", "The remaining notes are on the crystal's structure and ground state.", "r²SCAN puts the magnetic metals Cr, Fe and Co too low in energy beside many of their compounds, so one that has been made can seem unstable, most of all where that element is among its competing phases.", "r²SCAN can give a metal moments that are too large, or that the real one lacks, and can choose the wrong order.", "r²SCAN's large moments on Mn made several metals' volumes over 5% too large in our tests."], "caution": "Some of these results are doubtful; see the notes after them.", "values": {"sites": {"Mn1": {"Vzz_1e21_V_per_m2": 1.73, "asymmetry": 0.0, "Vzz_axis": "along c (towards a neighbouring Mn)", "isotope": "55Mn", "quadrupole_coupling_size_MHz": 13.8, "highest_NQR_line_MHz": 4.14}, "Mn2": {"Vzz_1e21_V_per_m2": -2.94, "asymmetry": 0.0, "Vzz_axis": "along c (towards a neighbouring Mn)", "isotope": "55Mn", "quadrupole_coupling_size_MHz": 23.5, "highest_NQR_line_MHz": 7.04}, "Fe": {"Vzz_1e21_V_per_m2": 6.32, "asymmetry": 0.0}, "Ge": {"Vzz_1e21_V_per_m2": 6.36, "asymmetry": 0.0, "isotope": "73Ge", "quadrupole_coupling_size_MHz": 30.1, "highest_NQR_line_MHz": 5.02}}}, "structure": {"cell": {"a": 4.133, "c": 5.323}, "sites": [["Mn", "1a", 0, 0, 0], ["Mn", "1b", 0, 0, 0.5], ["Fe", "2d", "1/3", "2/3", 0.2015], ["Ge", "2d", "1/3", "2/3", 0.7387]], "relaxed_in": "r²SCAN", "starting_structure": "a calculated one from the Open Quantum Materials Database"}, "ground_state": {"method": "r²SCAN", "program": "dft", "energy_above_hull_meV_per_atom": 97, "magnetic_order": "ferrimagnetic"}, "notes_on_the_results": {"notes": ["By Löwdin's projections, Mn1's d orbitals hold 5.77 electrons, and dxy + dx²−y² − (dxz + dyz)/2 − dz² is +0.07, with z along the axis of Vzz; Mn2's d orbitals hold 5.61 electrons, and dxy + dx²−y² − (dxz + dyz)/2 − dz² is −0.03, with z along the axis of Vzz. These counts move charge from anions to cations, so they compare only between sites with like neighbours, and to about 0.03 electron. A positive imbalance makes Vzz more positive, but uneven p orbitals, which aren't counted, often outweigh it.", "At Fe and Ge, a coarser mesh of k-points may change the gradient by up to a quarter, or by 0.04 × 10²¹ V/m² where it is small.", "The remaining notes are on the crystal's structure and ground state.", "The crystal's relaxation began in space group P6_3/mmc with 6 atoms in the primitive cell, and didn't keep that symmetry.", "The crystal lies 97 meV per atom above another structure of this formula, one built by analogy with a form of MnNiGe, in space group Pnma.", "Against the structure on which the magnetic orders were first compared, the lowest one's relaxation strains the crystal by up to 1.3% and shifts atoms by up to 0.26 Å."]}, "run_times": {"this_property": ["r²SCAN single point with electric field gradients, 2 runs (6 atoms, spin-polarised): 19 s (2,916 k-points) and 57 s (6,174 k-points) on 16 vCPUs (AMD EPYC).", "r²SCAN single point (6 atoms, 1,152 k-points, spin-polarised): 40 s on 4 vCPUs (AMD EPYC).", "Together these used 23 vCPU-minutes."]}}